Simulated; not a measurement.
{"property": "energy of a planar fault in a random alloy", "host": "InP", "host_structure": "zinc-blende", "alloy": "InP(1−x)As(x) at x = 0.75", "fault": "intrinsic stacking fault on (1 1 1)", "series": ["The intrinsic stacking fault on (1 1 1) in zinc-blende InP(1−x)As(x)"], "definition": "The energy is the excess over the same cell before it slips, for each unit of area. It's the mean over six planes, each slipped in turn in its three directions, with no atoms changing places, and so with no segregation. The alloy is taken as random, in the host's structure, and needn't be stable so.", "method": "r²SCAN, with plane waves and PAW, in a leaning periodic cell of 144 atoms with no vacuum, and one fault in its 21 Å. The cell is a special quasirandom one of our own making, with as many guests in each plane, annealed so that their pairs, and the changes in those on slipping, are near a random alloy's. Its volume and atoms were relaxed. After each slip the atoms and the cell's height relaxed again. The plane waves faded out smoothly about a cutoff of 390 eV, with Gaussian smearing of 0.02 eV, and energies are taken to zero width. It was relaxed on 2×2×1 k-points, and its energy is on 3×3×1. The DFT code's search for lower electronic states ran on each final structure, and included magnetic ones. HSE06 and PBEsol repeated every slip as single points on r²SCAN's structures, at 300 and 300 eV. The structures were scaled by 0.995 for PBEsol, which brings the pure host to that functional's own volume. HSE06 took the coarser mesh, and its energies add r²SCAN's change from that to the finer one. There is no spin–orbit coupling, and no vibration or temperature. r²SCAN took 3 such cells, from different seeds, and the energy is their mean. The other methods took the first alone, and add r²SCAN's change from that to the mean. The details below are the first's.", "known_errors": "The changes from the pure host missed their check against six measured alloys, of Cu, Ag, Ni and Ge. All fell, as measured, but five fell too far, and the median error was 91% (19 mJ/m²). In Cu that can take the energy below zero, where the measured ones stay positive. The one semiconductor was GeSi, whose measured change is within its own error. Real alloys needn't be random. Denser k-meshes moved three metallic alloys' energies by about 2 mJ/m² or less, which is up to a third of a small one. Six pure metals in this short cell were within 3 mJ/m² of their own records, which is 16% for Ag. Dilute cells from different seeds can be alike, and then understate the error.", "fault_energy_mJ_per_m2": {"r2SCAN": 26.1, "HSE06": 23.3, "PBEsol": 26.8}, "agreement": "The methods agree on the sign. They span 3.5, or 14% of their mean size.", "by_cell_r2SCAN_mJ_per_m2": [26.1, 26.1, 26.1], "by_slip_mJ_per_m2": {"r2SCAN": [25.1, 26.6, 25.9, 26.5, 26.3, 25.5, 26.9, 26.2, 25.9, 25.8, 25.2, 26.8, 24.6, 27.4, 27.2, 26.7, 26.8, 24.8], "HSE06": [22.2, 23.8, 23.0, 23.7, 23.5, 22.6, 24.1, 23.4, 23.0, 23.0, 22.3, 24.0, 21.7, 24.6, 24.5, 23.9, 24.0, 21.9], "PBEsol": [25.8, 27.4, 26.6, 27.2, 27.0, 26.1, 27.6, 26.9, 26.5, 26.5, 25.8, 27.6, 25.2, 28.2, 27.9, 27.4, 27.5, 25.4]}, "standard_deviation_of_single_slips_r2SCAN_mJ_per_m2": 0.8, "at_the_fault_r2SCAN": {"on_the_coarser_mesh_mJ_per_m2": 26.1, "expansion_along_the_normal_ang": 0.02, "bonds_across_a_plane": {"As–In": {"count": 27.0, "mean_ang": 2.642}, "In–P": {"count": 9.0, "mean_ang": 2.575}}}, "before_the_slip_r2SCAN": {"a_ang": 6.059, "a_over_the_host's": 1.0257, "bonds_in_the_cell": {"As–In": {"count": 216.0, "mean_ang": 2.64}, "In–P": {"count": 72.0, "mean_ang": 2.575}}, "mean_bader_charges_e": {"In": 0.88, "As": -0.85, "P": -0.96}, "cell_ang": [[12.853, -7.42, 0.0], [0.0, 14.841, 0.0], [0.0, 0.0, 20.988]], "atoms_ang": ["In 2.176 1.208 0.405", "In 4.349 4.917 0.413", "In 6.382 1.273 0.404", "In 8.567 4.868 0.456", "In 10.707 1.288 0.428", "In -0.055 12.328 0.478", "In 2.164 8.660 0.430", "In 4.277 -2.406 0.417", "In 6.428 8.652 0.428", "In 8.570 -2.444 0.461", "In 10.707 -6.194 0.485", "In 0.005 4.959 0.436", "As 2.119 1.211 3.044", "As 4.307 4.938 3.052", "As 6.438 1.244 3.058", "P 8.595 4.934 3.037", "As 10.708 1.271 3.074", "P -0.040 12.370 3.051", "As 2.143 8.674 3.066", "As 4.276 -2.457 3.060", "As 6.450 8.643 3.062", "As 8.582 -2.466 3.100", "P 10.700 -6.219 3.057", "As -0.013 4.941 3.073", "In 4.271 2.453 3.933", "In 6.495 6.144 3.900", "In 8.566 2.534 3.963", "In 10.697 6.174 3.870", "In 0.001 9.957 3.934", "In 2.072 -1.281 3.911", "In 4.304 9.900 3.945", "In 6.423 -1.235 4.003", "In 8.620 -4.974 3.922", "In 10.722 -1.205 3.999", "In -0.057 2.432 3.898", "In 2.148 6.183 3.941", "As 4.309 2.448 6.564", "As 6.446 6.165 6.540", "P 8.566 2.453 6.537", "As 10.693 6.165 6.521", "As -0.014 9.890 6.578", "As 2.145 -1.259 6.553", "As 4.293 9.922 6.587", "P 6.458 -1.233 6.579", "As 8.567 -4.910 6.563", "P 10.696 -1.206 6.570", "As -0.017 2.481 6.538", "As 2.120 6.195 6.581", "In -0.009 -0.007 7.420", "In 2.153 3.698 7.423", "In 4.335 -0.048 7.409", "In 6.484 3.675 7.413", "In 8.573 0.012 7.375", "In 10.650 3.675 7.415", "In -0.064 7.406 7.473", "In 2.129 11.122 7.510", "In 4.299 7.422 7.434", "In 6.430 -3.652 7.483", "In 8.571 7.442 7.432", "In 10.711 -3.637 7.412", "As 0.011 -0.023 10.054", "As 2.135 3.727 10.059", "As 4.293 -0.051 10.051", "As 6.435 3.709 10.050", "As 8.589 -0.004 10.026", "As 10.719 3.686 10.058", "P -0.017 7.442 10.053", "P 2.158 11.111 10.079", "As 4.273 7.459 10.073", "P 6.400 -3.711 10.067", "As 8.553 7.443 10.068", "As 10.705 -3.677 10.049", "In 2.159 1.234 10.923", "In 4.290 4.969 10.937", "In 6.434 1.223 10.922", "In 8.579 4.955 10.946", "In 10.745 1.206 10.975", "In 0.052 12.322 10.912", "In 2.075 8.674 10.901", "In 4.279 -2.541 10.948", "In 6.419 8.715 10.973", "In 8.502 -2.493 10.900", "In 10.724 -6.173 10.918", "In -0.002 5.022 10.918", "As 2.165 1.224 13.561", "As 4.299 4.974 13.581", "As 6.445 1.223 13.557", "As 8.564 4.953 13.578", "P 10.720 1.236 13.557", "As 0.023 12.333 13.555", "As 2.124 8.672 13.551", "P 4.286 -2.504 13.524", "P 6.411 8.668 13.554", "As 8.538 -2.476 13.538", "As 10.695 -6.182 13.553", "As -0.004 4.977 13.555", "In 4.311 2.484 14.450", "In 6.433 6.247 14.471", "In 8.621 2.449 14.422", "In 10.735 6.174 14.430", "In -0.047 9.862 14.480", "In 2.201 -1.282 14.409", "In 4.311 9.914 14.381", "In 6.360 -1.271 14.402", "In 8.513 -4.968 14.408", "In 10.685 -1.192 14.404", "In -0.001 2.479 14.417", "In 2.144 6.201 14.476", "As 4.300 2.504 17.089", "P 6.419 6.187 17.051", "As 8.593 2.495 17.067", "As 10.704 6.151 17.069", "P -0.012 9.878 17.059", "As 2.151 -1.247 17.053", "As 4.265 9.872 17.022", "As 6.402 -1.235 17.045", "As 8.545 -4.974 17.047", "As 10.730 -1.221 17.041", "As 0.011 2.489 17.052", "P 2.150 6.207 17.045", "In -0.008 -0.001 17.929", "In 2.143 3.787 17.907", "In 4.278 0.014 17.990", "In 6.450 3.772 17.957", "In 8.565 0.003 17.916", "In 10.768 3.671 17.992", "In 0.055 7.446 17.890", "In 2.090 11.094 17.899", "In 4.290 7.372 17.871", "In 6.404 -3.716 17.929", "In 8.523 7.377 17.929", "In 10.696 -3.714 17.916", "As -0.004 -0.026 20.570", "As 2.163 3.711 20.544", "P 4.293 0.023 20.557", "P 6.450 3.707 20.542", "As 8.553 0.032 20.550", "P 10.703 3.709 20.571", "As 0.000 7.443 20.531", "As 2.125 11.148 20.545", "As 4.296 7.399 20.513", "As 6.420 -3.692 20.562", "As 8.572 7.371 20.571", "As 10.703 -3.716 20.560"]}, "run_times": ["r²SCAN relaxation of the perfect crystal, in the DFT code (2 atoms): 7 s on 8 vCPUs (AMD EPYC).", "r²SCAN relaxation and single point of the perfect alloy, in the DFT code, 3 runs (144 atoms): 571 to 1,405 s each on 16 vCPUs (AMD EPYC, Intel Xeon).", "r²SCAN relaxation and single point of the alloy, slipped on one plane, in the DFT code, 54 runs (144 atoms): 395 to 1,912 s each on 16 vCPUs (AMD EPYC, Intel Xeon).", "HSE06 single points on r²SCAN's structures, in the DFT code (144 atoms): 21,237 s on 32 vCPUs (Intel Xeon).", "PBEsol search for the perfect crystal's volume, in the DFT code (2 atoms): 4 s on 8 vCPUs (AMD EPYC).", "PBEsol single points on r²SCAN's structures, in the DFT code, 19 runs (144 atoms): 179 to 745 s each on 16 vCPUs (AMD EPYC, AMD EPYC 9755, Intel Xeon)."]}